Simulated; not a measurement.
{"reaction": "In(acac)3 + NH3 → In(NH2)(acac)2 + Hacac", "what": "Exchange of acac in tris(acetylacetonato)indium with NH3, in the gas", "ligands": {"acac": "acetylacetonato", "NH2": "amido"}, "about": "Each species is calculated as one uncharged molecule in vacuum, in its lowest form found, whatever its form in a real solid, liquid or vapour. Molecules are chosen to fill series, and some have never been made.", "series": ["Exchange of acac in M(acac)3 with NH3, in the gas", "Exchange of X in InX3 with NH3, in the gas", "Exchange of acac in In(acac)3 with a co-reactant, in the gas"], "method": {"program": "The DFT code, in Gaussian basis sets, with all electrons and scalar relativity (X2C).", "structures": "Shapes, conformers and spins were searched with the learned potential OrbMol-v2. The lowest few of each spin were then relaxed in PBE0-D3(BJ), which also gave the harmonic vibrations. That used x2c-TZVPPall on C and H, and the energies' basis on other atoms.", "energies": "Single points on those structures, each with a search for lower electronic states, in x2c-TZVPPall (quadruple zeta from K on) with added diffuse functions, and with no counterpoise correction. Open shells are unrestricted, and so is a singlet where that lowers it. Each species has the spin that is lowest in ωB97M-V, which is the main method. ωB97M(2) is a double hybrid.", "thermal_terms": "An ideal gas at 1 bar, of rigid rotors with PBE0-D3(BJ)'s unscaled harmonic vibrations. The entropy of modes under about 100 cm⁻¹ is damped by Grimme's formula. Only one conformer counts, so entropies and free energies of floppy molecules are rough. All the methods share these terms, and the spin–orbit shift.", "charges_and_bond_orders": "Intrinsic charges and spin populations come from the DFT code's own form of intrinsic atomic orbitals, and bond orders are Wiberg–Mayer indices in similar orbitals.", "spin_orbit_coupling": "Its shift is that of self-consistent two-component PBE0, in a triple-zeta basis with spin–orbit core potentials on heavy atoms. A light degenerate radical has its first-order lowering instead, and a free F, Cl or Br atom has its hydride's shift plus that lowering (an atom's from the DFT code's built-in PBE atom)."}, "check_against_measurements": "This reaction counts as unchecked, as the check had too few cases like it. On 30 measured exchange enthalpies (nearly all the mean, per ligand, of replacing all of a centre's halides, methyls or hydrides with HF or water), ωB97M-V is off by a mean of 5 kJ/mol (11%), and passes the marks that were set beforehand.", "check_of_the_search": "Of 139 random reactions that were searched again, with 2.5 times the effort and other random starts, 0 of 263 species and 2 of 32 saddles came out over 4 kJ/mol lower. The largest fall in a barrier was 41 kJ/mol (13%). The reaction enthalpies moved by a mean of 0.1 kJ/mol (0.04%). That leaves out 1 whose repeat hadn't ended.", "products_less_reactants": {"enthalpy_at_298_K_kJ_per_mol": {"ωB97M-V": 105.5, "PBE0-D3(BJ)": 95.7, "r²SCAN-D4": 107.3, "ωB97M(2)": 107.8}, "agreement": "The 4 values agree on its sign. They span 12 kJ/mol, or 11% of ωB97M-V's.", "its_parts_kJ_per_mol": {"ωB97M-V electronic energy": 107.5, "spin–orbit shift": -0.2, "PBE0-D3(BJ) zero-point energy": 2.4, "heating to 298 K": -4.2}, "PBE0-D3(BJ)_entropy_at_298_K_J_per_mol_K": 66, "ωB97M-V_Gibbs_energy_at_1_bar_kJ_per_mol": {"298 K": 86, "500 K": 71, "700 K": 56}, "D3(BJ)_dispersion's_part_of_PBE0's_value_kJ_per_mol": 9.8}, "barrier": {"path": "One step, in the reactant's spin, in which one molecule of the co-reactant binds to the centre, and passes a hydrogen to the leaving ligand's donor atom. No other mechanism was searched, and one may be faster. Any complex of the two reactants isn't calculated here. Where a Lewis acid meets a base such as NH3 or H2O, the barrier from their complex can be higher by 100 kJ/mol or more.", "search": "It's the lowest found in 32 tries with the learned potential OrbMol-v2, refined in ωB97M-V. Only the potential's own saddle, which lies close by, was followed downhill to both sides.", "check_against_measurements": "This kind of step is unchecked, as the check had no such case. A check on 9 measured activation energies (of β-hydride elimination from alkyls of B, Al and Ga, and of the decay of SiH4, Si2H6 and GeH4) missed its marks, as only 5 gave a saddle in PBE0. With ωB97M-V added for such saddles, 9 of the same cases give one, and ωB97M-V is off by a mean of 10 kJ/mol (6.3%), and most on Si2H6, whose saddle lies under its products. Its changes between like molecules are 83% off, and too few are clear for a verdict.", "notes": ["PBE0-D3(BJ) gave no saddle here that could be followed down to both sides, so for this barrier the structures and vibrations of the saddle and the reactants are ωB97M-V's.", "In enthalpy the saddle lies below the separate products, so parting those takes more than this barrier."], "from_the_separate_reactants_to_the_saddle_without_tunnelling": {"enthalpy_at_298_K_kJ_per_mol": {"ωB97M-V": 81.9, "PBE0-D3(BJ)": 67.9, "r²SCAN-D4": 77.4, "ωB97M(2)": 86.3}, "agreement": "The 4 values agree on its sign. They span 18 kJ/mol, or 22% of ωB97M-V's.", "its_parts_kJ_per_mol": {"ωB97M-V electronic energy": 89.8, "spin–orbit shift": -0.2, "ωB97M-V zero-point energy": -3.3, "heating to 298 K": -4.5}, "ωB97M-V_entropy_at_298_K_J_per_mol_K": -143, "ωB97M-V_Gibbs_energy_at_1_bar_kJ_per_mol": {"298 K": 124, "500 K": 155, "700 K": 186}, "D3(BJ)_dispersion's_part_of_PBE0's_value_kJ_per_mol": -18.7}, "saddle_in_ωB97M-V_with_PBE0's_charges_and_orders": {"imaginary_wavenumber_cm⁻¹": 860, "breaking": [{"bond": "N–H", "length_Å": 1.337, "order": 0.4}, {"bond": "In–O", "length_Å": 3.474, "order": 0.0}], "forming": [{"bond": "O–H", "length_Å": 1.162, "order": 0.45}, {"bond": "In–N", "length_Å": 2.083, "order": 0.68}], "moving_hydrogen's_intrinsic_charge_e": 0.35, "centre's_intrinsic_charge_e": 1.34, "atoms_Å": "In 0.000 0.000 0.000; C 2.603 -3.554 -0.109; C 2.255 -2.096 -0.018; O 1.011 -1.844 -0.139; C 3.269 -1.160 0.183; C 3.088 0.228 0.259; C 4.284 1.114 0.466; O 1.980 0.833 0.163; H 2.062 -4.093 0.667; H 2.258 -3.937 -1.069; H 3.669 -3.733 -0.006; H 4.276 -1.535 0.275; H 5.213 0.554 0.517; H 4.144 1.677 1.389; H 4.333 1.835 -0.348; C -4.224 3.285 0.694; C -3.681 2.312 -0.319; O -2.408 2.454 -0.495; C -4.549 1.425 -0.909; C -4.267 0.430 -1.911; C -5.473 -0.340 -2.421; O -3.159 0.176 -2.377; H -3.741 3.098 1.655; H -3.962 4.299 0.392; H -5.301 3.208 0.812; H -5.583 1.508 -0.603; H -6.069 0.309 -3.064; H -6.115 -0.663 -1.601; H -5.139 -1.199 -2.997; C -3.971 -1.618 0.981; C -2.712 -0.816 1.142; O -1.756 -1.153 0.384; C -2.660 0.193 2.118; C -1.541 0.958 2.426; C -1.625 1.987 3.516; O -0.393 0.881 1.865; H -3.815 -2.599 1.434; H -4.159 -1.770 -0.080; H -4.825 -1.140 1.452; H -3.562 0.383 2.680; H -1.443 2.968 3.078; H -0.834 1.802 4.242; H -2.590 1.984 4.017; N -0.670 1.100 -1.636; H -1.696 1.796 -1.136; H -1.143 0.540 -2.337; H 0.046 1.664 -2.076"}}, "rates": {"method": "Transition-state theory for this one path, with no tunnelling or recrossing, for a free precursor molecule in 100 Pa of the co-reactant. It's capped where the step or its reverse would outrun the collisions of hard spheres 5 Å across. Where the two bind by over about 90 kJ/mol, most of the precursor can be held as their complex, and reacts more slowly than this. It's the forward rate alone, in the high-pressure limit, so a small molecule at a reactor's pressure can be far slower, and a surface far faster. The rates aren't checked against measurements, and an error of 10 kJ/mol changes one 8-fold at 300 °C. The methods share their entropies, whose error can be tenfold too, and isn't in the spread.", "200 °C": {"log10_of_the_rate_per_s": {"ωB97M-V": -6.7, "PBE0-D3(BJ)": -5.1, "r²SCAN-D4": -6.2, "ωB97M(2)": -7.2}, "spread_across_methods_in_powers_of_ten": 2.0, "in_ωB97M-V": {"set_by": "the saddle", "ΔH_kJ_per_mol": 82, "log10_of_the_prefactor_of_exp(−ΔH/RT)_per_s": 2.4}}, "300 °C": {"log10_of_the_rate_per_s": {"ωB97M-V": -5.1, "PBE0-D3(BJ)": -3.8, "r²SCAN-D4": -4.7, "ωB97M(2)": -5.5}, "spread_across_methods_in_powers_of_ten": 1.7, "in_ωB97M-V": {"set_by": "the saddle", "ΔH_kJ_per_mol": 83, "log10_of_the_prefactor_of_exp(−ΔH/RT)_per_s": 2.5}}, "400 °C": {"log10_of_the_rate_per_s": {"ωB97M-V": -4.0, "PBE0-D3(BJ)": -2.9, "r²SCAN-D4": -3.6, "ωB97M(2)": -4.3}, "spread_across_methods_in_powers_of_ten": 1.4, "in_ωB97M-V": {"set_by": "the saddle", "ΔH_kJ_per_mol": 84, "log10_of_the_prefactor_of_exp(−ΔH/RT)_per_s": 2.5}}}, "species": [{"species": "In(acac)3", "name": "tris(acetylacetonato)indium", "formula": "C15H21InO6", "spin": "singlet", "starts_relaxed": {"by the learned potential": 32, "by DFT, until clearly higher": 2}, "in_PBE0-D3(BJ)": {"bonds_to_the_centre": [{"ligand": "acac", "count": 3, "binds": "by 2 of its 2 possible donor atoms", "distances_Å": {"In–O": [2.139, 2.139]}, "sum_of_those_bonds'_orders": 0.8, "ligand's_intrinsic_charge_e": -0.45}], "angles_degrees": {"O–In–O": [86, 90, 91, 93, 94, 174, 175]}, "centre's_charge_e": {"intrinsic": 1.37, "Bader": 2.09}, "dipole_moment_D": 0.1, "highest_filled_level_eV": -6.55, "orbital_gap_eV": 5.39, "zero_point_energy_kJ_per_mol": 887.1, "entropy_at_298_K_J_per_mol_K": 735, "strongest_harmonic_infrared_bands_[cm⁻¹,km/mol]": [[1445, 291], [1457, 300], [1523, 353], [1578, 1392], [1652, 2008]], "atoms_Å": "In 0.000 0.000 0.000; C 3.076 -3.161 -0.367; C 2.461 -1.795 -0.445; O 1.252 -1.733 -0.081; C 3.245 -0.729 -0.900; C 2.834 0.600 -1.041; C 3.820 1.610 -1.550; O 1.686 1.061 -0.779; H 2.995 -3.528 0.658; H 2.500 -3.842 -0.997; H 4.118 -3.172 -0.677; H 4.266 -0.956 -1.172; H 4.790 1.174 -1.779; H 3.940 2.394 -0.800; H 3.411 2.084 -2.445; C -2.587 3.490 -0.839; C -1.905 2.172 -1.060; O -1.182 1.779 -0.099; C -2.113 1.500 -2.268; C -1.563 0.268 -2.637; C -1.911 -0.306 -3.978; O -0.779 -0.441 -1.941; H -3.195 3.427 0.065; H -1.827 4.254 -0.661; H -3.211 3.786 -1.679; H -2.765 1.977 -2.985; H -0.991 -0.487 -4.536; H -2.567 0.342 -4.555; H -2.393 -1.275 -3.832; C -2.929 -2.204 2.478; C -1.765 -1.315 2.151; O -1.555 -1.147 0.914; C -1.026 -0.761 3.200; C 0.082 0.084 3.076; C 0.748 0.589 4.322; O 0.602 0.483 1.995; H -2.755 -3.188 2.039; H -3.827 -1.798 2.009; H -3.091 -2.307 3.549; H -1.342 -1.007 4.203; H 0.721 1.680 4.319; H 1.800 0.295 4.306; H 0.280 0.216 5.231"}}, {"species": "NH3", "name": "ammonia", "formula": "H3N", "smiles": "N", "spin": "singlet"}, {"species": "In(NH2)(acac)2", "name": "bis(acetylacetonato)(amido)indium", "formula": "C10H16InNO4", "spin": "singlet", "starts_relaxed": {"by the learned potential": 32, "by DFT, until clearly higher": 2}, "in_PBE0-D3(BJ)": {"bonds_to_the_centre": [{"ligand": "NH2", "count": 1, "distances_Å": {"In–N": 2.031}, "bond_order": 0.88, "relaxed_force_constant_N_per_m": 249, "ligand's_intrinsic_charge_e": -0.39}, {"ligand": "acac", "count": 2, "binds": "by 2 of its 2 possible donor atoms", "distances_Å": {"In–O": [2.118, 2.174]}, "sum_of_those_bonds'_orders": 0.81, "ligand's_intrinsic_charge_e": -0.46}], "angles_degrees": {"N–In–O": [98, 125, 133], "O–In–O": [84, 85, 86, 102, 164]}, "centre's_charge_e": {"intrinsic": 1.31, "Bader": 1.93}, "dipole_moment_D": 3.65, "highest_filled_level_eV": -6.56, "orbital_gap_eV": 5.27, "zero_point_energy_kJ_per_mol": 657.2, "entropy_at_298_K_J_per_mol_K": 626, "strongest_harmonic_infrared_bands_[cm⁻¹,km/mol]": [[1453, 277], [1515, 285], [1577, 954], [1650, 858], [1673, 383]], "atoms_Å": "In 0.000 0.000 0.000; N -0.949 -1.607 -0.800; H -0.346 -2.414 -0.886; H -1.347 -1.421 -1.711; C -0.394 1.732 4.031; C 0.148 0.845 2.952; O -0.490 0.900 1.853; C 1.263 0.053 3.222; C 1.857 -0.861 2.339; C 3.034 -1.661 2.811; O 1.484 -1.090 1.156; H 0.173 1.660 4.956; H -1.435 1.463 4.220; H -0.390 2.765 3.678; H 1.691 0.132 4.210; H 2.803 -2.723 2.713; H 3.884 -1.457 2.156; H 3.307 -1.441 3.841; C -1.967 3.665 -1.579; C -0.859 2.716 -1.230; O -1.223 1.555 -0.897; C 0.467 3.167 -1.307; C 1.605 2.404 -1.053; C 2.956 3.025 -1.243; O 1.629 1.192 -0.669; H -2.610 3.789 -0.706; H -1.603 4.637 -1.903; H -2.580 3.221 -2.366; H 0.622 4.190 -1.619; H 3.520 2.433 -1.967; H 3.504 2.981 -0.300; H 2.899 4.057 -1.583"}}, {"species": "Hacac", "name": "acetylacetone (enol)", "formula": "C5H8O2", "smiles": "CC(=O)/C=C(/C)O", "spin": "singlet"}], "run_times": ["search over shapes, conformers and spins, with the learned potential OrbMol-v2, 4 runs (4 to 43 atoms): 11 to 448 s each on 4 vCPUs (AMD EPYC).", "PBE0-D3(BJ) relaxations and vibrations, in the DFT code (43 atoms): 635 s on 32 vCPUs (AMD EPYC).", "single points in four functionals, with PBE0's charges and bond orders, in the DFT code, 3 runs (43 to 47 atoms): 198 to 312 s each on 32 vCPUs (AMD EPYC).", "PBE0-D3(BJ) relaxations and vibrations, in the DFT code, 2 runs (4 to 15 atoms): 7 to 47 s each on 4 vCPUs (AMD EPYC).", "single points in four functionals, with PBE0's charges and bond orders, in the DFT code, 3 runs (4 to 15 atoms): 7 to 66 s each on 4 vCPUs (AMD EPYC).", "PBE0-D3(BJ) relaxations and vibrations, in the DFT code (32 atoms): 613 s on 16 vCPUs (AMD EPYC).", "single points in four functionals, with PBE0's charges and bond orders, in the DFT code (32 atoms): 206 s on 16 vCPUs (AMD EPYC).", "PBE0 single points without and with spin–orbit coupling, in the DFT code, 4 runs (32 to 47 atoms): 35 to 54 s each on 16 vCPUs (AMD EPYC).", "PBE0 single points without and with spin–orbit coupling, in the DFT code, 3 runs (4 to 15 atoms): 3 to 7 s each on 4 vCPUs (AMD EPYC).", "search for the saddle point, with the learned potential OrbMol-v2 (47 atoms): 2,081 s on 4 vCPUs (AMD EPYC).", "PBE0-D3(BJ) saddle search and vibrations, in the DFT code (47 atoms): 1,196 s on 32 vCPUs (AMD EPYC).", "ωB97M-V saddle search, relaxations and vibrations, in the DFT code (47 atoms): 94 s on one H100."]}